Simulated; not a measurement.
{"formula": "K2PuI4Br2", "space_group": "C2/m", "property": "effective masses", "method": {"name": "r²SCAN+rVV10 without spin–orbit coupling or phonons, as the bare bands' conductivity masses, averaged over each edge's carriers at 300 K", "program": "The DFT code and BoltzTraP2 26.3.1", "known_error": "We have no test on magnets or on bands as narrow as its electrons', whose masses depend strongly on the functional, and whose real carriers often hop as small polarons."}, "notes": ["A carrier's mass is the harmonic mean over directions.", "The distance to the next band is the least at one k-point, among the states within 0.1 eV of the edge.", "The masses are averaged over magnetic domains.", "The moments are held in their order, which a real crystal may have lost at 300 K. Another order, even of nearly the same energy, can halve or double a heavy mass.", "Values are capped at 50 mₑ. A heavier mass is only rough, and the interpolation's noise can make it far too light.", "In reality an actinide's 5f bands are much changed by spin–orbit coupling and by correlation, which are left out, so the figures for any edge that is made of them are only a rough guide.", "The remaining notes are on the crystal's structure and ground state.", "A partly filled 5f shell has several states in r²SCAN, and a calculation can end in one that is up to 0.1 eV per atom above the lowest, with another gap and another ranking of the magnetic orders.", "r²SCAN puts the filled 5f levels of plutonium too high and the empty ones too low, so the real gap may be much wider than r²SCAN's, as it was by 1.5 to 2 eV in our tests of three dioxides.", "r²SCAN+rVV10 can choose the wrong magnetic order, or give one to a crystal that really has none."], "caution": "Some of these results are doubtful; see the notes after them.", "values": {"electron_mass_mₑ": "over 50", "electron_masses_by_direction_mₑ": {"at 6° from a": 48, "across that direction": "over 50"}, "electron_density_of_states_mass_mₑ": 15, "effective_density_of_conduction_states_at_300_K_per_cm3": 1.5e+21, "distance_to_the_next_conduction_band_of_its_spin_eV": 0.22, "hole_mass_mₑ": 1.2, "hole_masses_by_direction_mₑ": {"along b": 0.61, "at 3° from c": 1.4, "at 3° from the normal to the bc plane": 11}, "hole_density_of_states_mass_mₑ": 2.1, "effective_density_of_valence_states_at_300_K_per_cm3": 7.6e+19, "distance_to_the_next_valence_band_of_its_spin_eV": 0.09}, "structure": {"cell": {"a": 13.598, "b": 8.098, "c": 8.253, "beta": 128.22}, "sites": [["K", "4i", 0.2506, 0, 0.7677], ["Pu", "2a", 0, 0, 0], ["I", "8j", 0.0462, 0.2551, 0.3015], ["Br", "4i", 0.2472, 0, 0.1612]], "relaxed_in": "r²SCAN+rVV10", "starting_structure": "a calculated one from the Alexandria database"}, "ground_state": {"method": "r²SCAN+rVV10", "program": "dft", "energy_above_hull_meV_per_atom": 47, "magnetic_order": "antiferromagnetic"}, "notes_on_the_results": {"notes": ["Electrons: 47.5 mₑ at 6° from a and 130 across that direction, with a harmonic mean of 83. Their density-of-states mass, with all bands and valleys, is 15.4 mₑ. At the edge's own wavevector, the next band of its spin lies 0.27 eV higher. Among the states within 0.1 eV of the edge, that vertical distance falls to about 0.22 eV.", "The gap of these bands, 0.68 eV, is well under HSE06's, 1.45, so their edges may be other states than the real ones, or have other shapes.", "The magnetic cell is twice as large as the crystal's primitive cell. That folds the bands, so the next band can be the same one, brought from another wavevector.", "The remaining notes are on the crystal's structure and ground state.", "The ground state's moments on plutonium are the spins alone, without the orbital moments that spin–orbit coupling brings. The real moments on plutonium, and their order, may be quite different, or they may vanish."]}, "run_times": {"this_property": ["r²SCAN+rVV10 single point with band energies, 5 runs (18 atoms, 64 k-points, spin-polarised): from 3.4 min (bands at 42 k-points) to 7.9 min (bands at 270 k-points) on 16 vCPUs, summing to 30 min.", "BoltzTraP2, band interpolation and Boltzmann transport (18 atoms, 18 bands, 567 irreducible k-points): 8 s on 4 vCPUs (AMD EPYC).", "Together these used 8.1 vCPU-hours."]}}